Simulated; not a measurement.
{"formula": "ScFe2In", "space_group": "Pmma", "property": "altermagnetism and spin splitting", "method": {"name": "r²SCAN", "program": "dft", "known_error": "Its classing of a given order agreed with a second analysis for all 137 antiferromagnets in our tests, so it is as sure as the calculated order and structure."}, "notes": ["These values belong to the calculated collinear order, which may well not be the real one, and another order would have others.", "In the calculated order, spins are parallel out to 6.17 Å, and opposed in all of the Fe2–Fe2 pairs at 6.22 Å and in none of the Fe1–Fe1 pairs at 6.34 Å. An element's sites are numbered as they come in the structure. The real crystal's pattern can be another.", "The remaining notes are on the crystal's structure and ground state.", "r²SCAN puts the magnetic metals Cr, Fe and Co too low in energy beside many of their compounds, so one that has been made can seem unstable, most of all where that element is among its competing phases.", "r²SCAN can give a metal moments that are too large, or that the real one lacks, and can choose the wrong order."], "caution": "The crystal's structure or ground state is in some doubt; see the notes after the results.", "values": {"is_altermagnet": false, "largest_spin_moment_within_a_sphere_μB": 2.58, "best_other_order_less_best_altermagnet_meV_per_magnetic_atom": -301}, "structure": {"cell": {"a": 4.905, "b": 4.01, "c": 6.969}, "sites": [["Sc", "2e", 0.25, 0, 0.2886], ["Fe", "2b", 0, 0.5, 0], ["Fe", "2e", 0.25, 0, 0.9101], ["In", "2f", 0.25, 0.5, 0.6398]], "relaxed_in": "r²SCAN", "starting_structure": "a calculated one from the Alexandria database"}, "ground_state": {"method": "r²SCAN", "program": "dft", "energy_above_hull_meV_per_atom": 78, "magnetic_order": "antiferromagnetic", "kind_of_order_is_decided_in_this_method": false}, "notes_on_the_results": {"notes": ["It isn't an altermagnet, since a translation takes one spin's atoms to the other's, which makes the two spins' bands the same at every k-point. Of the orders that were searched, the best altermagnet lies 301 meV per Fe higher. That compares the best order of each sort on the structure and k-points of the search's rougher runs, and so leaves out what each gains by relaxing.", "The remaining notes are on the crystal's structure and ground state.", "The magnetic order is undecided, since the lowest states are too close to rank with confidence."]}}